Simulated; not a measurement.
{"film": "amorphous GeSe", "gas": "HF", "bond": "Ge–Se", "reaction": "Ge–Se + HF → Ge–F + H–Se", "method": "Plane-wave PAW DFT in VASP 6.6.1, at Γ, in fixed periodic cells with one molecule and no spin. The learned potential PET-MAD, with D3(BJ), proposed paths from each bond's roomiest sides, chose the bonds that DFT repeats, and chose the optimiser's steps. r²SCAN+rVV10 converged every minimum and saddle on its own forces at 400 eV, and relaxed down both sides of each saddle. Vibrations, and the energies that an outcome or a doubt quotes, are also at those settings. The other energies are single points at those structures, at 600 eV and with harder PAW datasets for most non-metals, in r²SCAN+rVV10, r²SCAN, rev-vdW-DF2 and PBE0-D3(BJ), of which the last three may prefer other structures. The top and the products were also tried as a triplet and with opposed spins, in r²SCAN+rVV10.", "cells": "The film is modelled by 6 periodic cells, with no surface, which were chosen from 10 for a low energy and a wide gap. First a learned NEP potential quenched them from the melt at a median of about 0.5 K/ps under 0.3 GPa, and the learned PET-MAD-S 1.6 annealed those. r²SCAN, in an earlier build of our DFT code, then aged each by keeping whichever of over 100 local disturbances lowered it, and r²SCAN+rVV10 relaxed it to zero stress. This record uses 3 of them, with their atoms relaxed again in VASP.", "atoms_in_a_cell": {"Ge": 52, "Se": 52}, "check_against_measurements": "These reactions missed our check against the literature, which is thin, and covers only H₂O and H₂ at Si–O, Ge–O, Si–Si and Si–N. With zero-point energies, r²SCAN+rVV10's lowest energies of reaction were 0.5 to 1.6 eV under four measured enthalpies, in silica, a sodium silicate and amorphous silicon, with one sign right. That mean error of 1.1 eV, or 530% of their size, misses both our first mark of 35% and the looser 0.3 eV that replaced it. Looking afterwards, we found each measured value between our lowest and typical ones, so these quickly made cells' most strained bonds are probably weaker than those that such measurements see. Only two of three measured orders were right, as H₂ came out harder to free from silicon than from its nitride. Two barriers met their mark of 25% on average, which says little: H₂'s release from silicon was 36% too high, and SiO₂'s typical barrier for H₂O matched a value that a model only extrapolates from the growth of cracks.", "known_errors": "In 14 such reactions of small molecules, all four functionals put the top too low against CCSD(T), by 0.16 to 0.23 eV on average (12 to 18%). So their agreement doesn't bound the error, and a rate may be 10³ to 10⁴ times too high at 25 °C, though tunnelling would raise the true one. Their energies of reaction were 0.03 to 0.05 eV off (4 to 8%). At 26 bonds in films, none of them a sulphide or selenide, our second DFT code agreed in r²SCAN+rVV10 to about 0.01 eV (1 to 2%). So did a 2×2×2 mesh, but for In₂O₃ and silicon's Si–Si, where it was 0.05 to 0.08 eV higher (3 to 13%). The search can miss the molecule's lowest pose near a bond, which leaves a barrier too low. The rest is by the learned potential. In a cell twice as wide, tops moved by 0.05 eV on average (3%) and products by 0.08 eV (13%), mostly down. The choice of random bonds leaves a typical value unsure by about 0.2 eV (11% of a top, and 27% of an energy of reaction), and a lowest value depends on these cells' few most strained bonds. In eight cases of silicon's compounds with no metal, a search with twice the effort moved no lowest or median top or energy of reaction by over 0.07 eV (7% of their mean size).", "definitions": "The molecule H–Y splits across one of the film's bonds M–X, to give M–Y and X–H. Here M is Ge, X is Se, and Y is the molecule's F. Energies over the free gas include the strain of making room in a cell of fixed volume, which a surface would spare, and which can outweigh the bonds' own energies in a dense film or for a large molecule. The molecule reacts alone, inside the film. A second molecule, a surface, a charge or a radical can lower the barrier greatly. Other reactions, as where H goes to an atom that isn't bonded to M, weren't searched, and may be easier or end lower. These products too may lie lower once they have moved further apart. The top is the path's highest saddle, and the barrier counts from the lowest minimum found before it, which is usually the intact molecule near the bond or bound to M. Its way through the film to that minimum isn't included, and may be the slower step. The potential also proposed other forms of the molecule and of the products near the path's two ends, and the ways between those and the path weren't followed. The energy of reaction is that of the products' lowest form found. Where the film relaxed lower once the gas was taken away, energies count from that. Rates are for one bond, by harmonic transition-state theory, with no tunnelling or back reaction. Only the molecule, M, X and X's own H vibrate, none more softly than 60 cm⁻¹. A prefactor goes with the barrier as given, and so holds the zero-point term. The rate at 1 bar is the rate once there times the chance that a molecule is there, in equilibrium with an ideal gas, and free energies have each gas at 1 bar. The film needn't last at these temperatures.", "search": "The cells have 365 such bonds. The potential searched 24 at random, and 24 more whose tops or products were their cell's lowest in a quicker look at the rest. At the random ones it found a saddle at 15, other bonds reacting too or instead at 7, products that didn't last at 1 and the molecule splitting at another bond first at 1. Those counts aren't DFT's. At each bond with a barrier the potential then tried eight more poses of the intact molecule, and any in which the film had moved far or settled was passed over. DFT relaxed the lowest if it looked likely to add at least 0.08 eV and a tenth to the barrier, beyond any lasting change of the film at the path's start. ", "summary_eV": {"the lowest top over the free gas": {"r²SCAN+rVV10": 0.19, "r²SCAN": 0.35, "rev-vdW-DF2": 0.04, "PBE0-D3(BJ)": 0.42, "note": "M and X stay bonded."}, "the barrier at the bond with the lowest top": {"r²SCAN+rVV10": 0.57, "r²SCAN": 0.57, "rev-vdW-DF2": 0.37, "PBE0-D3(BJ)": 0.69, "note": "M and X stay bonded."}, "the lowest energy of reaction": {"r²SCAN+rVV10": -0.28, "r²SCAN": -0.13, "rev-vdW-DF2": -0.11, "PBE0-D3(BJ)": -0.08}, "a typical top over the free gas": {"r²SCAN+rVV10": 1.07, "r²SCAN": 1.22, "rev-vdW-DF2": 1.04, "PBE0-D3(BJ)": 1.29, "note": "It's over 3 bonds. The potential found a path of this reaction's own at only 15 of 24 random bonds. M and X stay bonded at 1 of them."}, "a typical barrier": {"r²SCAN+rVV10": 1.2, "r²SCAN": 1.22, "rev-vdW-DF2": 1.07, "PBE0-D3(BJ)": 1.34, "note": "It's over 3 bonds. The potential found a path of this reaction's own at only 15 of 24 random bonds. M and X stay bonded at 1 of them."}, "a typical energy of reaction": {"r²SCAN+rVV10": 0.57, "r²SCAN": 0.72, "rev-vdW-DF2": 0.59, "PBE0-D3(BJ)": 0.76, "note": "It's over 3 bonds. The potential found a path of this reaction's own at only 15 of 24 random bonds. M and X stay bonded at 1 of them."}}, "methods_agree_on": {"the sign of the lowest energy of reaction": true, "the sign of a typical energy of reaction": true, "the order of the bonds' tops": false, "the order of their energies of reaction": false}, "bonds": [{"cell": 1, "atoms_M_and_X": [42, 53], "chosen_for": "a low top", "outcome": "The path has 2 saddles. M and X stay bonded in the products.", "over_the_free_gas_and_the_bare_film_eV": {"before the top": {"r²SCAN+rVV10": -0.38, "r²SCAN": -0.23, "rev-vdW-DF2": -0.34, "PBE0-D3(BJ)": -0.28}, "top": {"r²SCAN+rVV10": 0.19, "r²SCAN": 0.35, "rev-vdW-DF2": 0.04, "PBE0-D3(BJ)": 0.42}, "products": {"r²SCAN+rVV10": 0.11, "r²SCAN": 0.27, "rev-vdW-DF2": 0.08, "PBE0-D3(BJ)": 0.32}}, "barrier_eV": {"r²SCAN+rVV10": 0.57, "r²SCAN": 0.57, "rev-vdW-DF2": 0.37, "PBE0-D3(BJ)": 0.69}, "r²SCAN+rVV10": {"zero-point_energies_to_add_eV": {"before the top": 0.04, "top": -0.03, "products": -0.01}, "top's_imaginary_wavenumber_with_the_rest_of_the_film_held_per_cm": 48, "each_step's_start,_saddle_and_end_over_the_path's_start,_at_the_search's_settings,_eV": [[0.0, 0.26, 0.01], [0.05, 0.51, 0.45]], "bare_film": {"M's_neighbours_Å": "Se 2.37, Se 2.44, Ge 2.45, Ge 2.53", "X's_neighbours_Å": "Ge 2.37, Ge 2.48", "angles_at_X_from_M_degrees": [113], "distances_Å": {"M–X": 2.37}, "Bader_charges": {"M": 0.49, "X": -0.62}, "gap_at_Γ_eV": {"r²SCAN+rVV10": 1.0, "PBE0-D3(BJ)": 1.99}}, "before the top": {"distances_Å": {"M–X": 2.41, "M–Y": 3.25, "Y–H": 0.98, "X–H": 2.05}, "Bader_charges": {"M": 0.49, "X": -0.64, "Y": -0.81, "H": 0.67}, "Y's_neighbours_Å": "H 0.98", "gap_at_Γ_eV": {"r²SCAN+rVV10": 1.0, "PBE0-D3(BJ)": 2.0}}, "top": {"distances_Å": {"M–X": 2.5, "M–Y": 2.08, "Y–H": 2.63, "X–H": 1.48}, "Bader_charges": {"M": 0.72, "X": -0.19, "Y": -0.8, "H": 0.0}, "other_bonds_changed": {"made": {"Ge–Se": 1}}, "gap_at_Γ_eV": {"r²SCAN+rVV10": 1.01, "PBE0-D3(BJ)": 2.0}}, "products": {"distances_Å": {"M–X": 2.51, "M–Y": 1.91, "Y–H": 2.68, "X–H": 1.48}, "Bader_charges": {"M": 0.81, "X": -0.19, "Y": -0.79, "H": -0.01}, "Y's_neighbours_Å": "Ge 1.91", "gap_at_Γ_eV": {"r²SCAN+rVV10": 0.98, "PBE0-D3(BJ)": 1.98}}, "atoms_about_M_at_the_top_Å": "Ge(M) 0.00 0.00 0.00; F(Y) 1.23 0.89 1.42; Ge -1.74 1.68 0.37; Se(X) -0.45 -1.68 1.80; Ge 1.98 0.41 -1.49; Se -1.39 -1.46 -1.74; H(H) 0.90 -1.53 2.39; Ge -1.31 -0.24 3.85; Ge 2.97 2.29 2.05; Se 2.91 -2.05 4.00", "rates": {"25 °C": {"log10_prefactor_per_s": 13.8, "log10_rate_once_there_per_s": 4.3, "log10_rate_at_1_bar_per_s": 3.4, "its_range_over_the_methods": [-0.4, 6.0], "free_energy_of_reaction_eV": 0.48}, "400 °C": {"log10_prefactor_per_s": 13.3, "log10_rate_once_there_per_s": 9.1, "log10_rate_at_1_bar_per_s": 4.9, "its_range_over_the_methods": [3.2, 6.1], "free_energy_of_reaction_eV": 0.97}, "900 °C": {"log10_prefactor_per_s": 13.2, "log10_rate_once_there_per_s": 10.8, "log10_rate_at_1_bar_per_s": 5.6, "its_range_over_the_methods": [4.6, 6.2], "free_energy_of_reaction_eV": 1.6}}}}, {"cell": 2, "atoms_M_and_X": [16, 65], "chosen_for": "being typical", "outcome": "The path has 2 saddles.", "over_the_free_gas_and_the_bare_film_eV": {"before the top": {"r²SCAN+rVV10": -0.25, "r²SCAN": -0.1, "rev-vdW-DF2": -0.12, "PBE0-D3(BJ)": -0.22}, "top": {"r²SCAN+rVV10": 1.1, "r²SCAN": 1.26, "rev-vdW-DF2": 1.05, "PBE0-D3(BJ)": 1.37}, "products": {"r²SCAN+rVV10": 0.68, "r²SCAN": 0.83, "rev-vdW-DF2": 0.73, "PBE0-D3(BJ)": 0.79}}, "barrier_eV": {"r²SCAN+rVV10": 1.35, "r²SCAN": 1.37, "rev-vdW-DF2": 1.17, "PBE0-D3(BJ)": 1.58}, "r²SCAN+rVV10": {"zero-point_energies_to_add_eV": {"before the top": 0.04, "top": -0.06, "products": 0.0}, "top's_imaginary_wavenumber_with_the_rest_of_the_film_held_per_cm": 594, "each_step's_start,_saddle_and_end_over_the_path's_start,_at_the_search's_settings,_eV": [[0.0, 1.29, 0.88], [0.88, 0.92, 0.89]], "bare_film": {"M's_neighbours_Å": "Se 2.35, Se 2.36, Se 2.40, Se 2.47", "X's_neighbours_Å": "Ge 2.35, Ge 2.40", "angles_at_X_from_M_degrees": [98], "distances_Å": {"M–X": 2.4}, "Bader_charges": {"M": 0.94, "X": -0.54}, "gap_at_Γ_eV": {"r²SCAN+rVV10": 0.9, "PBE0-D3(BJ)": 1.92}}, "before the top": {"distances_Å": {"M–X": 2.41, "M–Y": 4.05, "Y–H": 0.96, "X–H": 2.19}, "Bader_charges": {"M": 0.94, "X": -0.57, "Y": -0.8, "H": 0.7}, "Y's_neighbours_Å": "H 0.96", "gap_at_Γ_eV": {"r²SCAN+rVV10": 0.95, "PBE0-D3(BJ)": 1.97}}, "top": {"distances_Å": {"M–X": 2.58, "M–Y": 2.13, "Y–H": 1.45, "X–H": 1.56}, "Bader_charges": {"M": 1.1, "X": -0.32, "Y": -0.76, "H": 0.25}, "gap_at_Γ_eV": {"r²SCAN+rVV10": 0.8, "PBE0-D3(BJ)": 1.79}}, "products": {"distances_Å": {"M–X": 3.31, "M–Y": 1.79, "Y–H": 2.51, "X–H": 1.48}, "Bader_charges": {"M": 1.31, "X": -0.2, "Y": -0.75, "H": -0.02}, "Y's_neighbours_Å": "Ge 1.79", "gap_at_Γ_eV": {"r²SCAN+rVV10": 0.83, "PBE0-D3(BJ)": 1.84}}, "atoms_about_M_at_the_top_Å": "Ge(M) 0.00 0.00 0.00; F(Y) 0.79 1.80 -0.82; Se 2.07 -1.00 0.50; Se -0.81 -0.26 -2.21; H(H) 0.14 2.45 0.31; Se(X) -0.24 1.91 1.72; Se -1.89 -1.10 1.44; Ge 3.32 1.04 0.06; Ge 2.18 2.21 2.00; Ge 2.86 1.50 -2.43", "rates": {"25 °C": {"log10_prefactor_per_s": 14.1, "log10_rate_once_there_per_s": -8.7, "log10_rate_at_1_bar_per_s": -11.6, "its_range_over_the_methods": [-16.1, -10.8], "free_energy_of_reaction_eV": 1.06}, "400 °C": {"log10_prefactor_per_s": 13.2, "log10_rate_once_there_per_s": 3.1, "log10_rate_at_1_bar_per_s": -1.9, "its_range_over_the_methods": [-3.9, -1.5], "free_energy_of_reaction_eV": 1.59}, "900 °C": {"log10_prefactor_per_s": 13.0, "log10_rate_once_there_per_s": 7.1, "log10_rate_at_1_bar_per_s": 1.6, "its_range_over_the_methods": [0.4, 1.8], "free_energy_of_reaction_eV": 2.25}}}}, {"cell": 2, "atoms_M_and_X": [30, 82], "chosen_for": "being typical", "outcome": "The path has one saddle. The barrier counts from another minimum of the molecule's, which lies 0.19 eV under the path's start. The products' lowest form is 0.14 eV under the path's own end.", "over_the_free_gas_and_the_bare_film_eV": {"before the top": {"r²SCAN+rVV10": 0.22, "r²SCAN": 0.37, "rev-vdW-DF2": 0.29, "PBE0-D3(BJ)": 0.35}, "top": {"r²SCAN+rVV10": 1.06, "r²SCAN": 1.22, "rev-vdW-DF2": 1.14, "PBE0-D3(BJ)": 1.18}, "products": {"r²SCAN+rVV10": 0.44, "r²SCAN": 0.6, "rev-vdW-DF2": 0.51, "PBE0-D3(BJ)": 0.63}}, "barrier_eV": {"r²SCAN+rVV10": 0.84, "r²SCAN": 0.85, "rev-vdW-DF2": 0.85, "PBE0-D3(BJ)": 0.83}, "r²SCAN+rVV10": {"zero-point_energies_to_add_eV": {"before the top": 0.03, "top": -0.03, "products": 0.01}, "top's_imaginary_wavenumber_with_the_rest_of_the_film_held_per_cm": 43, "bare_film": {"M's_neighbours_Å": "Se 2.37, Se 2.37, Ge 2.42, Ge 2.50", "X's_neighbours_Å": "Ge 2.37, Ge 2.57", "angles_at_X_from_M_degrees": [107], "distances_Å": {"M–X": 2.37}, "Bader_charges": {"M": 0.53, "X": -0.63}, "gap_at_Γ_eV": {"r²SCAN+rVV10": 0.9, "PBE0-D3(BJ)": 1.92}}, "before the top": {"distances_Å": {"M–X": 2.36, "M–Y": 5.24, "Y–H": 1.01, "X–H": 4.73}, "Bader_charges": {"M": 0.53, "X": -0.62, "Y": -0.81, "H": 0.64}, "Y's_neighbours_Å": "H 1.01", "gap_at_Γ_eV": {"r²SCAN+rVV10": 0.86, "PBE0-D3(BJ)": 1.87}}, "top": {"distances_Å": {"M–X": 2.52, "M–Y": 2.33, "Y–H": 2.12, "X–H": 1.48}, "Bader_charges": {"M": 0.69, "X": -0.21, "Y": -0.81, "H": -0.01}, "gap_at_Γ_eV": {"r²SCAN+rVV10": 0.87, "PBE0-D3(BJ)": 1.89}}, "products": {"distances_Å": {"M–X": 3.47, "M–Y": 1.81, "Y–H": 4.11, "X–H": 1.48}, "Bader_charges": {"M": 0.84, "X": -0.27, "Y": -0.76, "H": -0.06}, "Y's_neighbours_Å": "Ge 1.81", "gap_at_Γ_eV": {"r²SCAN+rVV10": 0.86, "PBE0-D3(BJ)": 1.88}}, "atoms_about_M_at_the_top_Å": "Ge(M) 0.00 0.00 0.00; F(Y) -1.84 -1.00 1.03; Se 0.96 1.73 1.29; Ge 1.58 -0.34 -1.85; Ge -2.29 0.54 -0.77; Se(X) 0.86 -2.11 1.08; H(H) -0.43 -2.41 1.75; Se -2.77 -1.81 -1.65; Se -2.43 1.08 2.81; Ge 0.30 -3.91 -0.76; Ge -1.79 -1.32 3.52; Ge -4.00 0.52 1.09; Ge -2.94 -3.48 0.23; Se -0.22 -3.95 4.19", "rates": {"25 °C": {"log10_prefactor_per_s": 13.5, "log10_rate_once_there_per_s": -0.8, "log10_rate_at_1_bar_per_s": -11.7, "its_range_over_the_methods": [-14.4, -11.7], "free_energy_of_reaction_eV": 0.85}, "400 °C": {"log10_prefactor_per_s": 13.2, "log10_rate_once_there_per_s": 6.8, "log10_rate_at_1_bar_per_s": -2.0, "its_range_over_the_methods": [-3.2, -2.0], "free_energy_of_reaction_eV": 1.38}, "900 °C": {"log10_prefactor_per_s": 13.1, "log10_rate_once_there_per_s": 9.5, "log10_rate_at_1_bar_per_s": 1.4, "its_range_over_the_methods": [0.7, 1.4], "free_energy_of_reaction_eV": 2.07}}}}, {"cell": 2, "atoms_M_and_X": [35, 98], "chosen_for": "a low top", "outcome": "The path has one saddle. The barrier counts from another minimum of the molecule's, which lies 0.19 eV under the path's start. M and X stay bonded in the products.", "over_the_free_gas_and_the_bare_film_eV": {"before the top": {"r²SCAN+rVV10": -0.37, "r²SCAN": -0.21, "rev-vdW-DF2": -0.26, "PBE0-D3(BJ)": -0.24}, "top": {"r²SCAN+rVV10": 0.27, "r²SCAN": 0.42, "rev-vdW-DF2": 0.4, "PBE0-D3(BJ)": 0.43}, "products": {"r²SCAN+rVV10": -0.19, "r²SCAN": -0.04, "rev-vdW-DF2": 0.0, "PBE0-D3(BJ)": -0.02}}, "barrier_eV": {"r²SCAN+rVV10": 0.64, "r²SCAN": 0.64, "rev-vdW-DF2": 0.66, "PBE0-D3(BJ)": 0.67}, "r²SCAN+rVV10": {"zero-point_energies_to_add_eV": {"before the top": 0.04, "top": -0.07, "products": -0.01}, "top's_imaginary_wavenumber_with_the_rest_of_the_film_held_per_cm": 378, "bare_film": {"M's_neighbours_Å": "Se 2.50, Se 2.55", "X's_neighbours_Å": "Ge 2.36, Ge 2.55", "angles_at_X_from_M_degrees": [107], "distances_Å": {"M–X": 2.55}, "Bader_charges": {"M": 0.72, "X": -0.62}, "gap_at_Γ_eV": {"r²SCAN+rVV10": 0.9, "PBE0-D3(BJ)": 1.92}}, "before the top": {"distances_Å": {"M–X": 2.54, "M–Y": 3.62, "Y–H": 0.98, "X–H": 2.98}, "Bader_charges": {"M": 0.73, "X": -0.61, "Y": -0.81, "H": 0.67}, "Y's_neighbours_Å": "H 0.98", "gap_at_Γ_eV": {"r²SCAN+rVV10": 0.92, "PBE0-D3(BJ)": 1.94}}, "top": {"distances_Å": {"M–X": 2.7, "M–Y": 2.23, "Y–H": 1.25, "X–H": 1.66}, "Bader_charges": {"M": 0.88, "X": -0.5, "Y": -0.76, "H": 0.38}, "gap_at_Γ_eV": {"r²SCAN+rVV10": 0.89, "PBE0-D3(BJ)": 1.91}}, "products": {"distances_Å": {"M–X": 2.74, "M–Y": 1.88, "Y–H": 2.59, "X–H": 1.49}, "Bader_charges": {"M": 0.99, "X": -0.23, "Y": -0.79, "H": 0.01}, "Y's_neighbours_Å": "Ge 1.88", "gap_at_Γ_eV": {"r²SCAN+rVV10": 0.87, "PBE0-D3(BJ)": 1.89}}, "atoms_about_M_at_the_top_Å": "Ge(M) 0.00 0.00 0.00; F(Y) 1.89 0.94 -0.72; H(H) 1.42 0.53 -1.81; Se 1.21 -2.16 -0.10; Se(X) 0.20 -0.16 -2.69; Ge -0.78 1.95 -3.26; Ge 3.04 3.27 -0.84", "rates": {"25 °C": {"log10_prefactor_per_s": 14.4, "log10_rate_once_there_per_s": 3.5, "log10_rate_at_1_bar_per_s": 2.6, "its_range_over_the_methods": [0.1, 2.6], "free_energy_of_reaction_eV": 0.19}, "400 °C": {"log10_prefactor_per_s": 13.4, "log10_rate_once_there_per_s": 8.6, "log10_rate_at_1_bar_per_s": 4.4, "its_range_over_the_methods": [3.3, 4.4], "free_energy_of_reaction_eV": 0.72}, "900 °C": {"log10_prefactor_per_s": 13.2, "log10_rate_once_there_per_s": 10.4, "log10_rate_at_1_bar_per_s": 5.2, "its_range_over_the_methods": [4.6, 5.2], "free_energy_of_reaction_eV": 1.38}}}}, {"cell": 3, "atoms_M_and_X": [17, 56], "chosen_for": "low products", "outcome": "The path has one saddle. The barrier counts from another minimum of the molecule's, which lies 0.11 eV under the path's start.", "over_the_free_gas_and_the_bare_film_eV": {"before the top": {"r²SCAN+rVV10": -0.2, "r²SCAN": -0.05, "rev-vdW-DF2": -0.14, "PBE0-D3(BJ)": -0.11}, "top": {"r²SCAN+rVV10": 0.61, "r²SCAN": 0.75, "rev-vdW-DF2": 0.67, "PBE0-D3(BJ)": 0.79}, "products": {"r²SCAN+rVV10": -0.28, "r²SCAN": -0.13, "rev-vdW-DF2": -0.11, "PBE0-D3(BJ)": -0.08}}, "barrier_eV": {"r²SCAN+rVV10": 0.81, "r²SCAN": 0.8, "rev-vdW-DF2": 0.81, "PBE0-D3(BJ)": 0.9}, "r²SCAN+rVV10": {"zero-point_energies_to_add_eV": {"before the top": 0.04, "top": -0.05, "products": -0.01}, "top's_imaginary_wavenumber_with_the_rest_of_the_film_held_per_cm": 386, "bare_film": {"M's_neighbours_Å": "Se 2.36, Se 2.37, Se 2.40, Se 2.42", "X's_neighbours_Å": "Ge 2.38, Ge 2.40", "angles_at_X_from_M_degrees": [94], "distances_Å": {"M–X": 2.4}, "Bader_charges": {"M": 0.96, "X": -0.45}, "gap_at_Γ_eV": {"r²SCAN+rVV10": 0.94, "PBE0-D3(BJ)": 1.97}}, "before the top": {"distances_Å": {"M–X": 2.39, "M–Y": 3.41, "Y–H": 0.97, "X–H": 3.3}, "Bader_charges": {"M": 0.98, "X": -0.45, "Y": -0.82, "H": 0.69}, "Y's_neighbours_Å": "H 0.97", "gap_at_Γ_eV": {"r²SCAN+rVV10": 0.94, "PBE0-D3(BJ)": 1.97}}, "top": {"distances_Å": {"M–X": 2.48, "M–Y": 2.81, "Y–H": 1.45, "X–H": 1.58}, "Bader_charges": {"M": 1.0, "X": -0.3, "Y": -0.76, "H": 0.27}, "other_bonds_changed": {"made": {"Ge–F(Y)": 1}}, "gap_at_Γ_eV": {"r²SCAN+rVV10": 1.02, "PBE0-D3(BJ)": 2.08}}, "products": {"distances_Å": {"M–X": 3.98, "M–Y": 1.76, "Y–H": 3.54, "X–H": 1.5}, "Bader_charges": {"M": 1.37, "X": -0.22, "Y": -0.74, "H": 0.01}, "Y's_neighbours_Å": "Ge 1.76", "gap_at_Γ_eV": {"r²SCAN+rVV10": 0.93, "PBE0-D3(BJ)": 1.95}}, "atoms_about_M_at_the_top_Å": "Ge(M) 0.00 0.00 0.00; Se -0.92 -0.42 2.11; Se -0.96 1.80 -1.15; Se -0.01 -2.01 -1.29; Se(X) 2.23 1.05 0.33; H(H) 2.41 -0.43 0.87; F(Y) 1.89 -1.76 1.11; Ge 0.66 -2.19 2.67; Ge 3.20 0.40 -1.86; Se 3.56 -1.87 -1.50; Se 2.63 -1.23 3.70", "rates": {"25 °C": {"log10_prefactor_per_s": 13.8, "log10_rate_once_there_per_s": 0.2, "log10_rate_at_1_bar_per_s": -3.7, "its_range_over_the_methods": [-6.9, -3.7], "free_energy_of_reaction_eV": 0.11}, "400 °C": {"log10_prefactor_per_s": 12.9, "log10_rate_once_there_per_s": 6.9, "log10_rate_at_1_bar_per_s": 1.3, "its_range_over_the_methods": [-0.1, 1.3], "free_energy_of_reaction_eV": 0.64}, "900 °C": {"log10_prefactor_per_s": 12.7, "log10_rate_once_there_per_s": 9.2, "log10_rate_at_1_bar_per_s": 3.2, "its_range_over_the_methods": [2.4, 3.2], "free_energy_of_reaction_eV": 1.32}}}}, {"cell": 3, "atoms_M_and_X": [33, 64], "chosen_for": "being typical", "outcome": "The path has one saddle. The barrier counts from another minimum of the molecule's, which lies 0.23 eV under the path's start. The products' lowest form is 0.05 eV under the path's own end. M and X stay bonded in the products.", "over_the_free_gas_and_the_bare_film_eV": {"before the top": {"r²SCAN+rVV10": -0.38, "r²SCAN": -0.24, "rev-vdW-DF2": -0.29, "PBE0-D3(BJ)": -0.3}, "top": {"r²SCAN+rVV10": 1.04, "r²SCAN": 1.19, "rev-vdW-DF2": 0.91, "PBE0-D3(BJ)": 1.31}, "products": {"r²SCAN+rVV10": 0.59, "r²SCAN": 0.75, "rev-vdW-DF2": 0.53, "PBE0-D3(BJ)": 0.86}}, "barrier_eV": {"r²SCAN+rVV10": 1.42, "r²SCAN": 1.43, "rev-vdW-DF2": 1.2, "PBE0-D3(BJ)": 1.61}, "r²SCAN+rVV10": {"zero-point_energies_to_add_eV": {"before the top": 0.05, "top": -0.07, "products": -0.03}, "top's_imaginary_wavenumber_with_the_rest_of_the_film_held_per_cm": 546, "bare_film": {"M's_neighbours_Å": "Se 2.40, Se 2.45, Ge 2.50, Ge 2.52", "X's_neighbours_Å": "Ge 2.40, Ge 2.42", "angles_at_X_from_M_degrees": [96], "distances_Å": {"M–X": 2.4}, "Bader_charges": {"M": 0.44, "X": -0.52}, "gap_at_Γ_eV": {"r²SCAN+rVV10": 0.94, "PBE0-D3(BJ)": 1.97}}, "before the top": {"distances_Å": {"M–X": 2.39, "M–Y": 4.77, "Y–H": 0.97, "X–H": 3.29}, "Bader_charges": {"M": 0.44, "X": -0.5, "Y": -0.8, "H": 0.68}, "Y's_neighbours_Å": "H 0.97", "gap_at_Γ_eV": {"r²SCAN+rVV10": 0.93, "PBE0-D3(BJ)": 1.95}}, "top": {"distances_Å": {"M–X": 2.63, "M–Y": 2.15, "Y–H": 1.34, "X–H": 1.6}, "Bader_charges": {"M": 0.67, "X": -0.39, "Y": -0.75, "H": 0.32}, "gap_at_Γ_eV": {"r²SCAN+rVV10": 0.89, "PBE0-D3(BJ)": 1.88}}, "products": {"distances_Å": {"M–X": 2.62, "M–Y": 1.86, "Y–H": 4.01, "X–H": 1.55}, "Bader_charges": {"M": 0.87, "X": -0.26, "Y": -0.77, "H": 0.07}, "Y's_neighbours_Å": "Ge 1.86", "gap_at_Γ_eV": {"r²SCAN+rVV10": 0.94, "PBE0-D3(BJ)": 1.95}}, "atoms_about_M_at_the_top_Å": "Ge(M) 0.00 0.00 0.00; F(Y) 1.22 -1.56 0.85; H(H) 2.24 -0.71 0.61; Se -1.43 -0.76 1.90; Ge -0.36 -0.65 -2.41; Ge -0.37 2.52 -0.48; Se(X) 2.55 0.61 -0.22; Ge 2.52 2.33 1.51; Ge -0.24 -2.61 3.08; Se 1.46 -3.51 -1.39; Ge 2.31 -2.41 3.13", "rates": {"25 °C": {"log10_prefactor_per_s": 14.5, "log10_rate_once_there_per_s": -9.5, "log10_rate_at_1_bar_per_s": -10.4, "its_range_over_the_methods": [-15.0, -8.3], "free_energy_of_reaction_eV": 0.97}, "400 °C": {"log10_prefactor_per_s": 13.5, "log10_rate_once_there_per_s": 2.9, "log10_rate_at_1_bar_per_s": -1.3, "its_range_over_the_methods": [-3.4, -0.4], "free_energy_of_reaction_eV": 1.52}, "900 °C": {"log10_prefactor_per_s": 13.2, "log10_rate_once_there_per_s": 7.1, "log10_rate_at_1_bar_per_s": 1.9, "its_range_over_the_methods": [0.8, 2.5], "free_energy_of_reaction_eV": 2.21}}}}], "run_times": ["r²SCAN+rVV10 relaxation of the film alone, in VASP, 3 runs (104 atoms): 705 to 1,803 s each on 16 vCPUs (AMD EPYC, Intel Xeon).", "a search for the reaction's paths with the learned potential PET-MAD and D3(BJ), 3 runs (106 atoms): 2,475 to 4,017 s each on 8 vCPUs (AMD EPYC, Intel Xeon).", "r²SCAN+rVV10 search for the saddle and its two sides, in VASP, with the learned potential PET-MAD choosing the steps, 6 runs (106 atoms): 6,157 to 24,500 s each on 16 vCPUs (AMD EPYC, Intel Xeon).", "r²SCAN+rVV10 relaxation of the products, in VASP, with the learned potential PET-MAD choosing the steps, 6 runs (106 atoms): 620 to 1,736 s each on 16 vCPUs (AMD EPYC, Intel Xeon).", "r²SCAN+rVV10 relaxation of the film once the gas is taken out, in VASP, with the learned potential PET-MAD choosing the steps, 6 runs (104 atoms): 931 to 2,512 s each on 16 vCPUs (AMD EPYC, Intel Xeon).", "a search for the molecule's other poses with the learned potential PET-MAD and D3(BJ), 6 runs (106 atoms): 49 to 78 s each on 4 vCPUs (AMD EPYC).", "single points in r²SCAN+rVV10, then rev-vdW-DF2, then r²SCAN, then PBE0-D3(BJ), in VASP, 22 runs (2 to 106 atoms): 238 to 16,633 s each on 16 vCPUs (AMD EPYC, Intel Xeon).", "r²SCAN+rVV10 vibrations of the reacting atoms, by finite differences, in VASP, 24 runs (104 to 106 atoms): 1,910 to 7,452 s each on 16 vCPUs (AMD EPYC, Intel Xeon).", "r²SCAN+rVV10 single points with no spin, opposed spins and as a triplet, in VASP, 12 runs (106 atoms): 1,657 to 3,181 s each on 16 vCPUs (AMD EPYC, Intel Xeon).", "r²SCAN+rVV10 relaxation of the intact molecule, in VASP, with the learned potential PET-MAD choosing the steps (106 atoms): 382 s on 16 vCPUs (AMD EPYC).", "r²SCAN+rVV10 relaxation and vibrations of the free gas, in VASP (2 atoms): 341 s on 16 vCPUs (Intel Xeon)."]}